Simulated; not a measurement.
{"series": "A molecule breaks one of a surface atom's bonds (the etchant: HF; the proton's relay: a group of the surface; the surface: β-Si₃N₄(0001) with 6.0 NH₂ and 6.0 NH per nm²; the site: 1; the atom's end groups: (NH₂); the atom's bonds to the solid: 3; the kind of bond: one to the solid)", "what_changes": "the bond", "about": "These values are gathered from the members' own records, and the series may have further members that aren't given here. A pair of members is compared in the methods that have both. The methods disagree on it if two put it in opposite orders, each by more than any stated margin, and it's otherwise too close to tell if one is within that margin. Signs are counted likewise. A percentage is null where the mean size is within the margin. Agreement between methods doesn't show that they're right.", "quantities": [{"quantity": "the barrier from the lowest earlier minimum on the surface to the saddle, in eV", "methods_and_checks": ["Plane-wave PAW DFT on slabs in the DFT code, with no zero-point terms. A learned potential proposed the structures, r²SCAN+rVV10 converged them, and any other method is a single point on those. Where 17 saddles from the same search were set against experiments, mostly for small molecules on silicon and metals, r²SCAN+rVV10's energy from the gas was off by 0.38 eV on average (70% of their mean size), and too low in 16. Against seven measured activation energies of eliminations from silanes, halodisilanes and germanes in the gas, r²SCAN+rVV10 with zero-point terms was off by 0.18 eV on average (8%), and missed our mark on the changes between like reactions (0.28 eV off, or about 100% of their mean size). On those molecules ωB97M-V (7%) and CCSD(T) (5%) met our marks. The highest step of one atom's removal didn't predict the measured activation energies of eight whole etches of Si and SiO₂, and missed our mark. Three of those, all by halogens or their atoms, had a stage for which no path to a stable product was found, and the other five were off by 0.8 eV on average (about 80%). RPBE has no dispersion term, so can put a state that dispersion binds, as it does a large adsorbed molecule, far too high. The methods' agreement is therefore also counted without it. A value “on a cluster” is a hybrid's on the slab, corrected to the named method on a cluster that is cut from it, and so isn't independent of that hybrid's."], "members": [{"member": "to *N (a back bond)", "note": "Its own record lists a doubt.", "r²SCAN+rVV10": 1.96, "CCSD(T) on a cluster": 2.05, "HSE06-D3(BJ)": 2.09, "rev-vdW-DF2": 1.9, "RPBE": 2.07, "ωB97M-V": 1.97}, {"member": "to *NH (a back bond)", "note": "Its own record lists a doubt. The bond may stay as a dative one, so this is an addition across it.", "r²SCAN+rVV10": 1.3, "CCSD(T) on a cluster": 1.39, "HSE06-D3(BJ)": 1.42, "rev-vdW-DF2": 1.33, "RPBE": 1.66, "ωB97M-V": 1.29}], "agreement": {"margin": 0.03, "all methods but CCSD(T) on a cluster and RPBE": {"on_each_member's_sign": {"agree": 2, "disagree": 0}, "on_each_pair's_order": {"agree": 1, "disagree": 0}}, "all methods": {"on_each_member's_sign": {"agree": 2, "disagree": 0}, "on_each_pair's_order": {"agree": 1, "disagree": 0}}, "HSE06-D3(BJ) against r²SCAN+rVV10": {"on_each_member's_sign": {"agree": 2, "disagree": 0}, "on_each_pair's_order": {"agree": 1, "disagree": 0}, "mean_difference": 0.125, "mean_absolute_difference_as_percent_of_the_mean_size": 7.7, "mean_absolute_difference_in_changes_between_members_as_percent_of_their_mean_size": 1.5}, "rev-vdW-DF2 against r²SCAN+rVV10": {"on_each_member's_sign": {"agree": 2, "disagree": 0}, "on_each_pair's_order": {"agree": 1, "disagree": 0}, "mean_difference": -0.015, "mean_absolute_difference_as_percent_of_the_mean_size": 2.8, "mean_absolute_difference_in_changes_between_members_as_percent_of_their_mean_size": 13.6}, "ωB97M-V against r²SCAN+rVV10": {"on_each_member's_sign": {"agree": 2, "disagree": 0}, "on_each_pair's_order": {"agree": 1, "disagree": 0}, "mean_difference": 0.0, "mean_absolute_difference_as_percent_of_the_mean_size": 0.6, "mean_absolute_difference_in_changes_between_members_as_percent_of_their_mean_size": 3.0}, "CCSD(T) on a cluster against r²SCAN+rVV10": {"on_each_member's_sign": {"agree": 2, "disagree": 0}, "on_each_pair's_order": {"agree": 1, "disagree": 0}, "mean_difference": 0.09, "mean_absolute_difference_as_percent_of_the_mean_size": 5.5, "mean_absolute_difference_in_changes_between_members_as_percent_of_their_mean_size": 0.0}, "RPBE against r²SCAN+rVV10": {"on_each_member's_sign": {"agree": 2, "disagree": 0}, "on_each_pair's_order": {"agree": 1, "disagree": 0}, "mean_difference": 0.235, "mean_absolute_difference_as_percent_of_the_mean_size": 14.4, "mean_absolute_difference_in_changes_between_members_as_percent_of_their_mean_size": 37.9}}}, {"quantity": "the largest rise on the whole way from the reactants to the products, any desorption included, in eV", "methods_and_checks": ["Plane-wave PAW DFT on slabs in the DFT code, with no zero-point terms. A learned potential proposed the structures, r²SCAN+rVV10 converged them, and any other method is a single point on those. Where 17 saddles from the same search were set against experiments, mostly for small molecules on silicon and metals, r²SCAN+rVV10's energy from the gas was off by 0.38 eV on average (70% of their mean size), and too low in 16. Against seven measured activation energies of eliminations from silanes, halodisilanes and germanes in the gas, r²SCAN+rVV10 with zero-point terms was off by 0.18 eV on average (8%), and missed our mark on the changes between like reactions (0.28 eV off, or about 100% of their mean size). On those molecules ωB97M-V (7%) and CCSD(T) (5%) met our marks. The highest step of one atom's removal didn't predict the measured activation energies of eight whole etches of Si and SiO₂, and missed our mark. Three of those, all by halogens or their atoms, had a stage for which no path to a stable product was found, and the other five were off by 0.8 eV on average (about 80%). RPBE has no dispersion term, so can put a state that dispersion binds, as it does a large adsorbed molecule, far too high. The methods' agreement is therefore also counted without it. A value “on a cluster” is a hybrid's on the slab, corrected to the named method on a cluster that is cut from it, and so isn't independent of that hybrid's."], "members": [{"member": "to *N (a back bond)", "note": "Its own record lists a doubt.", "r²SCAN+rVV10": 1.96, "CCSD(T) on a cluster": 2.05, "HSE06-D3(BJ)": 2.09, "rev-vdW-DF2": 1.9, "RPBE": 2.07, "ωB97M-V": 1.97}, {"member": "to *NH (a back bond)", "note": "Its own record lists a doubt. The bond may stay as a dative one, so this is an addition across it.", "r²SCAN+rVV10": 1.3, "CCSD(T) on a cluster": 1.39, "HSE06-D3(BJ)": 1.42, "rev-vdW-DF2": 1.33, "RPBE": 1.66, "ωB97M-V": 1.29}], "agreement": {"margin": 0.03, "all methods but CCSD(T) on a cluster and RPBE": {"on_each_member's_sign": {"agree": 2, "disagree": 0}, "on_each_pair's_order": {"agree": 1, "disagree": 0}}, "all methods": {"on_each_member's_sign": {"agree": 2, "disagree": 0}, "on_each_pair's_order": {"agree": 1, "disagree": 0}}, "HSE06-D3(BJ) against r²SCAN+rVV10": {"on_each_member's_sign": {"agree": 2, "disagree": 0}, "on_each_pair's_order": {"agree": 1, "disagree": 0}, "mean_difference": 0.125, "mean_absolute_difference_as_percent_of_the_mean_size": 7.7, "mean_absolute_difference_in_changes_between_members_as_percent_of_their_mean_size": 1.5}, "rev-vdW-DF2 against r²SCAN+rVV10": {"on_each_member's_sign": {"agree": 2, "disagree": 0}, "on_each_pair's_order": {"agree": 1, "disagree": 0}, "mean_difference": -0.015, "mean_absolute_difference_as_percent_of_the_mean_size": 2.8, "mean_absolute_difference_in_changes_between_members_as_percent_of_their_mean_size": 13.6}, "ωB97M-V against r²SCAN+rVV10": {"on_each_member's_sign": {"agree": 2, "disagree": 0}, "on_each_pair's_order": {"agree": 1, "disagree": 0}, "mean_difference": 0.0, "mean_absolute_difference_as_percent_of_the_mean_size": 0.6, "mean_absolute_difference_in_changes_between_members_as_percent_of_their_mean_size": 3.0}, "CCSD(T) on a cluster against r²SCAN+rVV10": {"on_each_member's_sign": {"agree": 2, "disagree": 0}, "on_each_pair's_order": {"agree": 1, "disagree": 0}, "mean_difference": 0.09, "mean_absolute_difference_as_percent_of_the_mean_size": 5.5, "mean_absolute_difference_in_changes_between_members_as_percent_of_their_mean_size": 0.0}, "RPBE against r²SCAN+rVV10": {"on_each_member's_sign": {"agree": 2, "disagree": 0}, "on_each_pair's_order": {"agree": 1, "disagree": 0}, "mean_difference": 0.235, "mean_absolute_difference_as_percent_of_the_mean_size": 14.4, "mean_absolute_difference_in_changes_between_members_as_percent_of_their_mean_size": 37.9}}}, {"quantity": "the saddle's energy from the gas, in eV", "methods_and_checks": ["Plane-wave PAW DFT on slabs in the DFT code, with no zero-point terms. A learned potential proposed the structures, r²SCAN+rVV10 converged them, and any other method is a single point on those. Where 17 saddles from the same search were set against experiments, mostly for small molecules on silicon and metals, r²SCAN+rVV10's energy from the gas was off by 0.38 eV on average (70% of their mean size), and too low in 16. Against seven measured activation energies of eliminations from silanes, halodisilanes and germanes in the gas, r²SCAN+rVV10 with zero-point terms was off by 0.18 eV on average (8%), and missed our mark on the changes between like reactions (0.28 eV off, or about 100% of their mean size). On those molecules ωB97M-V (7%) and CCSD(T) (5%) met our marks. The highest step of one atom's removal didn't predict the measured activation energies of eight whole etches of Si and SiO₂, and missed our mark. Three of those, all by halogens or their atoms, had a stage for which no path to a stable product was found, and the other five were off by 0.8 eV on average (about 80%). RPBE has no dispersion term, so can put a state that dispersion binds, as it does a large adsorbed molecule, far too high. The methods' agreement is therefore also counted without it. A value “on a cluster” is a hybrid's on the slab, corrected to the named method on a cluster that is cut from it, and so isn't independent of that hybrid's."], "members": [{"member": "to *N (a back bond)", "note": "Its own record lists a doubt.", "r²SCAN+rVV10": 1.19, "CCSD(T) on a cluster": 1.47, "HSE06-D3(BJ)": 1.38, "rev-vdW-DF2": 1.19, "RPBE": 1.63, "ωB97M-V": 1.35}, {"member": "to *NH (a back bond)", "note": "Its own record lists a doubt. The bond may stay as a dative one, so this is an addition across it.", "r²SCAN+rVV10": 0.5, "CCSD(T) on a cluster": 0.75, "HSE06-D3(BJ)": 0.7, "rev-vdW-DF2": 0.59, "RPBE": 1.16, "ωB97M-V": 0.62}], "agreement": {"margin": 0.03, "all methods but CCSD(T) on a cluster and RPBE": {"on_each_member's_sign": {"agree": 2, "disagree": 0}, "on_each_pair's_order": {"agree": 1, "disagree": 0}}, "all methods": {"on_each_member's_sign": {"agree": 2, "disagree": 0}, "on_each_pair's_order": {"agree": 1, "disagree": 0}}, "HSE06-D3(BJ) against r²SCAN+rVV10": {"on_each_member's_sign": {"agree": 2, "disagree": 0}, "on_each_pair's_order": {"agree": 1, "disagree": 0}, "mean_difference": 0.195, "mean_absolute_difference_as_percent_of_the_mean_size": 23.1, "mean_absolute_difference_in_changes_between_members_as_percent_of_their_mean_size": 1.4}, "rev-vdW-DF2 against r²SCAN+rVV10": {"on_each_member's_sign": {"agree": 2, "disagree": 0}, "on_each_pair's_order": {"agree": 1, "disagree": 0}, "mean_difference": 0.045, "mean_absolute_difference_as_percent_of_the_mean_size": 5.3, "mean_absolute_difference_in_changes_between_members_as_percent_of_their_mean_size": 13.0}, "ωB97M-V against r²SCAN+rVV10": {"on_each_member's_sign": {"agree": 2, "disagree": 0}, "on_each_pair's_order": {"agree": 1, "disagree": 0}, "mean_difference": 0.14, "mean_absolute_difference_as_percent_of_the_mean_size": 16.6, "mean_absolute_difference_in_changes_between_members_as_percent_of_their_mean_size": 5.8}, "CCSD(T) on a cluster against r²SCAN+rVV10": {"on_each_member's_sign": {"agree": 2, "disagree": 0}, "on_each_pair's_order": {"agree": 1, "disagree": 0}, "mean_difference": 0.265, "mean_absolute_difference_as_percent_of_the_mean_size": 31.4, "mean_absolute_difference_in_changes_between_members_as_percent_of_their_mean_size": 4.3}, "RPBE against r²SCAN+rVV10": {"on_each_member's_sign": {"agree": 2, "disagree": 0}, "on_each_pair's_order": {"agree": 1, "disagree": 0}, "mean_difference": 0.55, "mean_absolute_difference_as_percent_of_the_mean_size": 65.1, "mean_absolute_difference_in_changes_between_members_as_percent_of_their_mean_size": 31.9}}}, {"quantity": "the adsorption energy, in eV", "methods_and_checks": ["Plane-wave PAW DFT on slabs in the DFT code, with no zero-point terms. A learned potential proposed the structures, r²SCAN+rVV10 converged them, and any other method is a single point on those. Where 17 saddles from the same search were set against experiments, mostly for small molecules on silicon and metals, r²SCAN+rVV10's energy from the gas was off by 0.38 eV on average (70% of their mean size), and too low in 16. Against seven measured activation energies of eliminations from silanes, halodisilanes and germanes in the gas, r²SCAN+rVV10 with zero-point terms was off by 0.18 eV on average (8%), and missed our mark on the changes between like reactions (0.28 eV off, or about 100% of their mean size). On those molecules ωB97M-V (7%) and CCSD(T) (5%) met our marks. The highest step of one atom's removal didn't predict the measured activation energies of eight whole etches of Si and SiO₂, and missed our mark. Three of those, all by halogens or their atoms, had a stage for which no path to a stable product was found, and the other five were off by 0.8 eV on average (about 80%). RPBE has no dispersion term, so can put a state that dispersion binds, as it does a large adsorbed molecule, far too high. The methods' agreement is therefore also counted without it. A value “on a cluster” is a hybrid's on the slab, corrected to the named method on a cluster that is cut from it, and so isn't independent of that hybrid's."], "members": [{"member": "to *N (a back bond)", "note": "Its own record lists a doubt.", "r²SCAN+rVV10": -0.77, "CCSD(T) on a cluster": -0.58, "HSE06-D3(BJ)": -0.71, "rev-vdW-DF2": -0.71, "ωB97M-V": -0.62}, {"member": "to *NH (a back bond)", "note": "Its own record lists a doubt. The bond may stay as a dative one, so this is an addition across it.", "r²SCAN+rVV10": -0.8, "CCSD(T) on a cluster": -0.64, "HSE06-D3(BJ)": -0.72, "rev-vdW-DF2": -0.73, "RPBE": -0.5, "ωB97M-V": -0.68}]}, {"quantity": "the reaction energy, in eV", "methods_and_checks": ["Plane-wave PAW DFT on slabs in the DFT code, with no zero-point terms. A learned potential proposed the structures, r²SCAN+rVV10 converged them, and any other method is a single point on those. Where 17 saddles from the same search were set against experiments, mostly for small molecules on silicon and metals, r²SCAN+rVV10's energy from the gas was off by 0.38 eV on average (70% of their mean size), and too low in 16. Against seven measured activation energies of eliminations from silanes, halodisilanes and germanes in the gas, r²SCAN+rVV10 with zero-point terms was off by 0.18 eV on average (8%), and missed our mark on the changes between like reactions (0.28 eV off, or about 100% of their mean size). On those molecules ωB97M-V (7%) and CCSD(T) (5%) met our marks. The highest step of one atom's removal didn't predict the measured activation energies of eight whole etches of Si and SiO₂, and missed our mark. Three of those, all by halogens or their atoms, had a stage for which no path to a stable product was found, and the other five were off by 0.8 eV on average (about 80%). RPBE has no dispersion term, so can put a state that dispersion binds, as it does a large adsorbed molecule, far too high. The methods' agreement is therefore also counted without it. A value “on a cluster” is a hybrid's on the slab, corrected to the named method on a cluster that is cut from it, and so isn't independent of that hybrid's."], "members": [{"member": "to *N (a back bond)", "note": "Its own record lists a doubt. It's to the lowest product found. The path's own is -0.28 eV in r²SCAN+rVV10.", "r²SCAN+rVV10": -0.41, "CCSD(T) on a cluster": -0.23, "HSE06-D3(BJ)": -0.21, "rev-vdW-DF2": -0.27, "RPBE": 0.04, "ωB97M-V": -0.28}, {"member": "to *NH (a back bond)", "note": "Its own record lists a doubt. The bond may stay as a dative one, so this is an addition across it.", "r²SCAN+rVV10": 0.22, "CCSD(T) on a cluster": 0.41, "HSE06-D3(BJ)": 0.41, "rev-vdW-DF2": 0.33, "RPBE": 0.87, "ωB97M-V": 0.35}], "agreement": {"margin": 0.03, "all methods but CCSD(T) on a cluster and RPBE": {"on_each_member's_sign": {"agree": 2, "disagree": 0}, "on_each_pair's_order": {"agree": 1, "disagree": 0}}, "all methods": {"on_each_member's_sign": {"agree": 1, "disagree": 1}, "on_each_pair's_order": {"agree": 1, "disagree": 0}}, "HSE06-D3(BJ) against r²SCAN+rVV10": {"on_each_member's_sign": {"agree": 2, "disagree": 0}, "on_each_pair's_order": {"agree": 1, "disagree": 0}, "mean_difference": 0.195, "mean_absolute_difference_as_percent_of_the_mean_size": 61.9, "mean_absolute_difference_in_changes_between_members_as_percent_of_their_mean_size": 1.6}, "rev-vdW-DF2 against r²SCAN+rVV10": {"on_each_member's_sign": {"agree": 2, "disagree": 0}, "on_each_pair's_order": {"agree": 1, "disagree": 0}, "mean_difference": 0.125, "mean_absolute_difference_as_percent_of_the_mean_size": 39.7, "mean_absolute_difference_in_changes_between_members_as_percent_of_their_mean_size": 4.8}, "ωB97M-V against r²SCAN+rVV10": {"on_each_member's_sign": {"agree": 2, "disagree": 0}, "on_each_pair's_order": {"agree": 1, "disagree": 0}, "mean_difference": 0.13, "mean_absolute_difference_as_percent_of_the_mean_size": 41.3, "mean_absolute_difference_in_changes_between_members_as_percent_of_their_mean_size": 0.0}, "CCSD(T) on a cluster against r²SCAN+rVV10": {"on_each_member's_sign": {"agree": 2, "disagree": 0}, "on_each_pair's_order": {"agree": 1, "disagree": 0}, "mean_difference": 0.185, "mean_absolute_difference_as_percent_of_the_mean_size": 58.7, "mean_absolute_difference_in_changes_between_members_as_percent_of_their_mean_size": 1.6}, "RPBE against r²SCAN+rVV10": {"on_each_member's_sign": {"agree": 1, "disagree": 1}, "on_each_pair's_order": {"agree": 1, "disagree": 0}, "mean_difference": 0.55, "mean_absolute_difference_as_percent_of_the_mean_size": 174.6, "mean_absolute_difference_in_changes_between_members_as_percent_of_their_mean_size": 31.7}}}]}